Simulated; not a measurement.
{"formula": "K2La2SnS6", "space_group": "C2/m", "property": "band gap", "method": {"name": "HSE06, without phonons or spin–orbit coupling, but for the values that name the coupling", "program": "dft", "known_error": "In our tests on 150 semiconductors to which it gave 1 to 4 eV, HSE06 missed the measured gap by 0.3 eV on average, and was up to about 1 eV too narrow in ionic ones."}, "notes": ["HSE06's band edges were sought on its k-mesh, at points where the ground state's bands lie at or near their edges, and where its own levels pointed to a narrower gap. So a place that symmetry doesn't fix is usually taken from those bands, and is only rough.", "The change that spin–orbit coupling makes to the gap is from HSE06 made self-consistent with it.", "Coordinates of k are in the reciprocal axes of the conventional cell."], "structure": {"cell": {"a": 7.158, "b": 12.168, "c": 7.779, "beta": 107.86}, "sites": [["K", "4g", 0, 0.1713, 0], ["La", "4h", 0, 0.3334, 0.5], ["Sn", "2c", 0, 0, 0.5], ["S", "4i", 0.2268, 0, 0.3008], ["S", "8j", 0.2212, 0.1537, 0.7024]], "relaxed_in": "r²SCAN+rVV10", "starting_structure": "a calculated one from the Alexandria database"}, "values": {"band_gap_eV": 2.38, "gap_type": "indirect", "valence_top_at": "zone-boundary point k = (0, 1, 0)", "conduction_bottom_at": "near k = (0.33, 1, −0.24)", "least_direct_gap_eV": 2.55, "least_direct_gap_at": "near k = (0.28, 0.94, −0.28)", "band_gap_with_spin_orbit_eV": 2.38, "least_direct_gap_with_spin_orbit_eV": 2.55}, "ground_state": {"method": "r²SCAN+rVV10", "program": "dft", "energy_above_hull_meV_per_atom": 96, "band_gap_eV": 1.8, "band_gap_with_spin_orbit_eV": 1.79, "magnetic_order": "none"}, "run_times": {"this_property": ["HSE06 single point with band energies, 2 runs (11 atoms): 18 s (30 k-points, bands at 6 k-points) and 21 s (18 k-points, bands at 4 k-points) on 16 vCPUs (Intel Xeon).", "HSE06+SOC single point with band energies (11 atoms, 18 k-points, bands at 4 k-points): 2.4 min on 16 vCPUs (Intel Xeon).", "Together these used 49 vCPU-minutes."]}}